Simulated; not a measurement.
{"formula": "Ba2Zn2SbAsF2", "space_group": "P4mm", "property": "relaxed structure and formation energy", "method": {"name": "r²SCAN", "program": "dft", "known_error": "On compounds other than oxides and halides in our tests, it missed measured formation enthalpies by 0.06 eV per atom and volumes by 1.6% on average. Its competing phases and elements may have used any of our builds. Put on one zero, their energies agreed within 0.13 meV per atom in nine of ten, but about one magnetic run in fifty ended in another state."}, "notes": ["A learned potential took the relaxation's first steps, and DFT finished it. No distortion of lower symmetry was looked for, except any that an order of spins or orbitals brings, so the crystal may be unstable against one.", "The hull is built from a list of measured and predicted phases of these elements, in the same method. Most of those were relaxed by a learned potential and then loosely by DFT, which in a few left the potential's cell as it was.", "A label such as Ba1 counts that element's sites, in the structure's order.", "Our list of phases has no other structure of this formula, so none was compared.", "With spin–orbit coupling a gap in r²SCAN is usually too narrow, so it needn't be nearer the real one than the gap without."], "caution": "Some of these results are doubtful; see the notes after them.", "values": {"formation_energy_eV_per_atom": -2.055, "energy_above_hull_meV_per_atom": 10, "cohesive_energy_eV_per_atom": 3.83, "band_gap_eV": 0.13, "gap_is_direct": true, "least_direct_gap_eV": 0.13, "density_g_per_cm3": 5.82, "volume_Å3_per_atom": 22.82, "magnetic_order": "none", "formation_energy_with_spin_orbit_eV_per_atom": -2.055, "band_gap_with_spin_orbit_eV": 0.0, "states_at_fermi_level_with_spin_orbit_per_eV_per_atom": 0.011, "dimensions_of_bonding": 3, "is_polar": true, "nearest_neighbours_Å": {"Zn–As": 2.62, "Ba–F": 2.63, "Zn–Sb": 2.72}, "neighbours": {"Ba1": "4 F at 2.66 Å and 4 As at 3.50 Å [BaF₄As₄ square antiprism]", "Ba2": "4 F at 2.63 Å and 4 Sb at 3.60 Å", "Zn": "2 As at 2.62 Å, 2 Sb at 2.72 Å and 4 Zn at 3.07 Å", "Sb": "4 Zn at 2.72 Å and 4 Ba at 3.60 Å", "As": "4 Zn at 2.62 Å and 4 Ba at 3.50 Å", "F": "4 Ba (2 at 2.63 and 2 at 2.66 Å)"}, "shortest_distances_of_other_pairs_Å": {"Ba–Zn": 3.82}, "lowest_mixture_of_other_formulas": [{"formula": "BaZnAsF", "space_group": "P4/nmm", "share_of_atoms": 0.5, "formation_energy_eV_per_atom": -2.119, "structure_is_from": "the Materials Project"}, {"formula": "BaZnSbF", "space_group": "P4/nmm", "share_of_atoms": 0.5, "formation_energy_eV_per_atom": -2.011}], "energy_above_that_mixture_meV_per_atom": 10}, "structure": {"cell": {"a": 4.335, "c": 9.716}, "sites": [["Ba", "1a", 0, 0, 0], ["Ba", "1b", 0.5, 0.5, 0.3121], ["Zn", "2c", 0.5, 0, 0.6757], ["Sb", "1a", 0, 0, 0.507], ["As", "1b", 0.5, 0.5, 0.8268], ["F", "2c", 0.5, 0, 0.1579]], "relaxed_in": "r²SCAN", "before_relaxation": {"source": "a calculated one from the Open Quantum Materials Database", "space_group": "P4mm", "cell": {"a": 4.32, "c": 9.58}, "sites": [["Ba", "1a", 0, 0, 0], ["Ba", "1b", 0.5, 0.5, 0.319], ["Zn", "2c", 0.5, 0, 0.6787], ["Sb", "1a", 0, 0, 0.5053], ["As", "1b", 0.5, 0.5, 0.8332], ["F", "2c", 0.5, 0, 0.161]]}}, "notes_on_the_results": {"notes": ["The values with spin–orbit coupling rest on a further run, with no atom moved. All the others leave it out. The states at the Fermi level that it has with the coupling are averaged over about 0.1 eV, and the mesh of k-points doesn't resolve so few.", "With a gap as narrow as this crystal's, r²SCAN can put the wrong valley lowest, as it does in Ge.", "Through its 4 As and 4 F, Ba1 shares faces with 4 Ba, edges with 4 Ba, and corners with 4 Ba. Through its 4 F, Ba2 shares edges with 4 Ba, and corners with 4 Ba (Ba–F–Ba 111°). That count leaves out Zn and Sb.", "The formation energy is relative to bcc Ba, hcp Zn, rhombohedral Sb, black As (not its usual form) and F₂ molecules.", "No moments survive from a start with parallel spins.", "The band gap is direct, at Γ.", "With spin–orbit coupling any gap is at most 0.02 eV.", "In r²SCAN, a gap as narrow as this crystal's is often half the real one, or less."]}, "run_times": {"relaxation_and_ground_state": ["The learned potential PET-MAD, first guess at the structure, which DFT may not use (8 atoms): 11 s on 4 vCPUs (Intel Xeon).", "r²SCAN single point, 6 runs (8 atoms): from 9 s (64 k-points, light settings) to 20 s (256 k-points) on 4 vCPUs (AMD EPYC), summing to 88 s.", "r²SCAN relaxation (8 atoms, 100 k-points, 5 steps): 22 s on 4 vCPUs (AMD EPYC).", "r²SCAN single point with band energies, 4 runs (8 atoms, 128 k-points): from 14 s (bands at 4 k-points) to 27 s (bands at 72 k-points) on 4 vCPUs (AMD EPYC), summing to 71 s.", "r²SCAN+SOC single point with band energies (8 atoms, 64 k-points, bands at 9 k-points): 26 s on 4 vCPUs (AMD EPYC).", "r²SCAN+SOC single point with density of states (8 atoms, 147 k-points, 1,176-point k-mesh for the density of states): 67 s on 16 vCPUs (AMD EPYC).", "Together these used 32 vCPU-minutes."]}}